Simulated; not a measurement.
{"formula": "AgBiCr2O8", "space_group": "I-4", "property": "point defect", "of": {"defect": "Gd on Bi's site"}, "method": {"name": "HSE06 supercell at one k-point, with the atoms held where r²SCAN left them after a search in PBEsol, and corrected for its size, with the 4f electrons of Gd held in the core, as many as Gd³⁺ has", "program": "VASP 6.6.1, with our DFT code for the band gap and the permittivities, and pydefect 0.10.1 for the correction", "known_error": "This sort of defect wasn't checked systematically, but donors' levels deeper than 0.1 eV were 0.3 eV from measured ones on average, and anion vacancies' 0.5 eV; any level at which the 4f shell of Gd gains or loses an electron is missing, and so is any charge that needs one."}, "notes": ["Charges from +2 to −2 were calculated, in a supercell of 60 atoms whose images lie 9.9 Å apart. There, at one mean-value k-point, away from Γ, VASP relaxed 17 defect structures with PBEsol, and then, with r²SCAN, the best at each charge that the defect held. A relaxation stops, often at its first step in the second functional, once it is predicted to gain under 4 meV more in the first or 8 meV in the second, and that gain is counted. One that runs out of steps may have up to 50 meV left. The size correction (after Kumagai and Oba) uses a static permittivity taken as 139 to over 200 by axis. In our DFT code's perturbation theory with r²SCAN a polar vibration is imaginary, at 24i cm⁻¹, so the crystal has no static permittivity of its own, and that vibration is taken as real and very soft.", "The 4f electrons of Gd are held in the core, so any band edge, level or trapping that they would bring is left out.", "An electron that might trap itself beside it wasn't sought. This Gd has no valence electron left to give once the defect's charge is 0, so at +2 the further holes are on the host's atoms. Only the nearest neighbours are listed, so longer bonds may be left out.", "In such a compound of Bi and Cr, HSE06's gap may be too wide as well as too narrow, and the levels' depths err with it.", "The remaining notes are on the crystal's structure and ground state.", "The gap in r²SCAN is typically 20 to 30% too narrow, by our tests.", "With spin–orbit coupling a gap in r²SCAN is usually too narrow, so it needn't be nearer the real one than the gap without."], "caution": "Some of these results are doubtful; see the notes after them.", "values": {"host_band_gap_eV": 2.54, "stable_charges": null, "transition_levels": [{"charges": "+2/+1", "above_valence_band_eV": null, "below_conduction_band_eV": null}, {"charges": "+1/0", "above_valence_band_eV": null, "below_conduction_band_eV": null}]}, "structure": {"cell": {"a": 5.069, "c": 11.626}, "sites": [["Ag", "2a", 0, 0, 0], ["Bi", "2c", 0, 0.5, 0.25], ["Cr", "2b", 0, 0, 0.5], ["Cr", "2d", 0, 0.5, 0.75], ["O", "8g", 0.1232, 0.2398, 0.4201], ["O", "8g", 0.1295, 0.7435, 0.8259]], "relaxed_in": "r²SCAN", "starting_structure": "a measured one from the Crystallography Open Database"}, "ground_state": {"method": "r²SCAN", "program": "our DFT code", "energy_above_hull_meV_per_atom": 0, "magnetic_order": "none"}, "notes_on_the_results": {"notes": ["By its imaginary polar vibration the perfect crystal would distort at 0 K, and these numbers are for the undistorted form.", "VASP then ran HSE06 on three of the defect's structures and on the perfect cell, with the atoms held. Those are the states that were stable in r²SCAN or might become so, and the hybrid hasn't tested any other charge. The valence-band top is the perfect cell's highest level, moved by r²SCAN's step from its k-point to the true top, and the gap of 2.5 eV is HSE06's by our DFT code. These values leave out spin–orbit coupling, which narrows the ground state's gap by 0.21 eV.", "The study in r²SCAN has these doubts. A hole traps itself beside it by 0.46 eV, and in the perfect crystal by 0.42 eV, so the defect hardly binds it, and the energy and levels at a charge of +1 aren't counted. Whether a charge more positive than 0 is stable isn't known, since that turns on an energy that this method can't give. The hybrid ran only on its structures, so a level beside a charge of +1 isn't settled here either.", "As the Fermi level rises through the gap, the defect's charge seems to go from +2 to +1, then 0. (+2/+1) isn't settled, and came out 0.40 eV above the valence-band top and 2.14 eV below the conduction-band bottom. (+1/0) isn't settled, and came out 0.48 eV above the valence-band top and 2.06 eV below the conduction-band bottom. No negative state was found to be stable in the gap.", "Counting from the valence-band top, the study from r²SCAN's energies, in the same gap, has (+2/+1) unsettled at 0.21 eV; (+1/0) at 0.46 eV. That study's energy at a charge of +1 isn't plain r²SCAN's, whose self-interaction tends to spread a carrier. The trapped hole's energy is taken from its orbital, as calculated in the same structure without that carrier. Not all of that study's levels are settled.", "At a charge of 0, it has 8 O at 2.41 Å, where Bi had 8 O at 2.45 Å. At a charge of +1, with one unpaired electron and 39% of the atoms' spin on one Ag, it has 8 O at 2.40 to 2.44 Å, where Bi had 8 O at 2.45 Å. At a charge of +2, it has 8 O at 2.32 to 2.61 Å, where Bi had 8 O at 2.45 Å, and lies 0.3 Å off the site, and one O atom has moved 1.0 Å off its site, and two O have formed a bond of 1.47 Å.", "At a charge of +2, HSE06 leaves a force of 1.4 eV/Å, net of any in the perfect cell, on an atom, so that state might gain up to some tenths of an eV by relaxing. At a charge of +1 a carrier has a wide orbital, which in so small a cell gains up to 0.18 eV too much by exchange with itself, so it may be bound that much less. With self-interaction taken out, the study in r²SCAN traps a hole 0.46 eV from the valence-band top, at a charge of +1. Methods can differ by half an eV or more on such a carrier, even on one structure."]}, "run_times": {"this_property": ["Our DFT code, r²SCAN single point (12 atoms, 75 k-points): 8 s on 4 vCPUs (Intel Xeon).", "Our DFT code, HSE06 single point with band energies (12 atoms, 75 k-points, bands at 5 k-points): 2.1 min on 16 vCPUs (Intel Xeon).", "Our DFT code, r²SCAN single point with band energies (12 atoms, 128 k-points, bands at 4 k-points): 11 s on 4 vCPUs (Intel Xeon).", "Our DFT code, r²SCAN DFPT Γ-point phonons, permittivity and Born charges with their ground state (12 atoms, 128 k-points, further k-points of its own for the field's response): 30 s on 16 vCPUs (AMD EPYC).", "Our DFT code, r²SCAN DFPT Γ-point phonons with their ground state (12 atoms, 432 k-points): 62 s on 16 vCPUs (AMD EPYC).", "pydefect, finite-size charge corrections, 19 runs: 2 to 4 s each on 4 vCPUs, summing to 50 s.", "Its runs, timed or not, include those on the perfect crystal, and the semilocal search for the defect's structures."]}}